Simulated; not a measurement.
{"formula": "CaPdAu4", "space_group": "F-43m", "property": "optical response and colour of a metal", "method": {"name": "r²SCAN", "program": "dft", "known_error": "In our tests on 21 metals, its reflectance near 633 nm missed the measured one by 4 percentage points in the median, but by 19 to 28 in copper, TiN and AuAl₂, and in an earlier test by 38 in VN."}, "notes": ["The spectrum is that of independent particles, without local fields or spin–orbit coupling. The free electrons' damping isn't calculated, but taken as 0.1 eV. The transitions between bands are smeared by 0.1 eV, and their lifetimes, which would smooth peaks and dips, are left out.", "A reflectance is a flat surface's at normal incidence, and the colour is that of its mirror reflection in daylight. They and ε are means over polarisations. The film is free-standing and has that mean ε, and the sunlight is AM1.5G. The sphere is far smaller than the wavelength, and a value for a range is a mean over photon energy. The dip is the lowest clear local minimum from 390 to 750 nm, and its place is only rough.", "r²SCAN puts the filled d bands of Au too high, so any transitions from them begin too low, in a true metal by some tenths of an eV.", "The lowest plasmon is taken as the first energy at which ε₁ rises through zero with an ε₂ under 2, or under 5 if that zero is sharp."], "structure": {"cell": {"a": 7.738}, "sites": [["Ca", "4a", 0, 0, 0], ["Pd", "4c", 0.25, 0.25, 0.25], ["Au", "16e", 0.6246, 0.6246, 0.6246]], "relaxed_in": "r²SCAN", "starting_structure": "a calculated one from the Alexandria database"}, "values": {"unscreened_plasma_energy_of_free_electrons_eV": 4.69, "lowest_plasmon_eV": null, "interband_onset_eV": 0.58, "reflectance_percent": {"450 nm": 57, "550 nm": 54, "633 nm": 66, "650 nm": 67}, "permittivity_at_633_nm": {"ε1": -10, "ε2": 14}, "dip_in_reflectance": {"wavelength_nm": 490, "reflectance_percent": 51}, "interband_ε2": {"0.5 eV": 0.12, "0.75 eV": 17, "1 eV": 77, "1.25 eV": 53, "1.5 eV": 28, "2 eV": 13, "3 eV": 9.0, "5 eV": 5.6}, "plasmonic_quality_−ε1/ε2_at_633_nm": 0.74, "colour_CIELAB": {"L*": 80, "a*": 9, "b*": 0, "C*": 9}, "sunlight_absorbed_by_an_opaque_piece_percent": 35, "daylight_through_a_10_nm_film_percent": 33, "absorption_of_a_small_sphere_in_water_um2_per_um3": {"400 to 700 nm": 20, "700 to 1350 nm": 3.4}, "mean_interband_ε2_from_800_to_2500_nm": 39}, "ground_state": {"method": "r²SCAN", "program": "dft", "energy_above_hull_meV_per_atom": 51, "magnetic_order": "none"}, "notes_on_the_results": {"notes": ["The mean ε₁ first rises through zero at 0.62 eV, but with an ε₂ of 11 that is too damped to count as a plasmon. The mean ε has no plasmon up to 24 eV.", "Up to 8 eV, the mean ε₂ of the transitions between bands has local peaks of 77 at 1.0 eV, 14 at 2.7 eV and 6.8 at 4.4 eV. It first reaches 1 at 0.58 eV.", "Between 0.5 and 5 eV, a small sphere of it in water absorbs with its most prominent peak at 3.73 eV, where its cross-section for each volume is 77 μm² per μm³ and ε is −2.0 + 4.7i. The sphere's plasmon needs ε₁ near −3.5 and a small ε₂."]}, "run_times": {"this_property": ["r²SCAN single point with independent-particle optics (6 atoms, 8×8×8 k-mesh, 98 bands, k·p interpolation between the k-points): 50 s on 4 vCPUs (AMD EPYC)."]}}